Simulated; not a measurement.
{"formula": "Ba2Zn(BO3)2", "space_group": "C2/m", "property": "infrared spectrum", "method": {"name": "r²SCAN, from the harmonic vibrations at Γ and the Born charges", "program": "dft", "known_error": "In our tests of r²SCAN on 200 measured infrared and Raman lines of 41 crystals, half of the frequencies were within 1.6% and nine in ten within 7%, soft ones worst, but no intensity was compared with a measurement."}, "notes": ["By symmetry, the optical modes are 9Ag + 6Bg, seen in Raman spectra alone; and 6Au + 9Bu, seen in infrared spectra alone.", "Only a few kinds of bond are examined in naming a mode's motion, so it may also stretch others.", "The lines are at their harmonic, transverse frequencies. Stability away from Γ wasn't calculated. Intensities are areas, averaged over directions and for a mole of the formula as it's written. A relative one has the largest as 100, and is null where symmetry forbids the line. Brackets give the direction of the field that is absorbed. Only the main shares of the kinetic energy are given.", "The remaining notes are on the crystal's structure and ground state.", "The gap in r²SCAN is typically 20 to 30% too narrow, by our tests."], "caution": "Some of these results are doubtful; see the notes after them.", "structure": {"cell": {"a": 9.507, "b": 5.258, "c": 6.246, "beta": 117.12}, "sites": [["Ba", "4i", 0.2132, 0, 0.6782], ["Zn", "2a", 0, 0, 0], ["B", "4i", 0.4292, 0, 0.2275], ["O", "4i", 0.2743, 0, 0.1883], ["O", "8j", 0.0084, 0.2721, 0.247]], "relaxed_in": "r²SCAN", "starting_structure": "a calculated one from the Alexandria database"}, "values": {"infrared_active_lines": 15, "strongest_line_cm-1": 1192, "its_intensity_km_per_mol": 2664, "total_intensity_km_per_mol": 8195, "highest_polar_longitudinal_frequency_cm-1": 1331, "lines": [{"frequency_cm-1": 78, "symmetry": "Ag", "relative_intensity": null, "raman_active": true, "kinetic_energy": "Ba 66%, O 30%"}, {"frequency_cm-1": 87, "symmetry": "Bg", "relative_intensity": null, "raman_active": true, "kinetic_energy": "Ba 65%, O 31%"}, {"frequency_cm-1": 100, "symmetry": "Bu (⊥ b)", "relative_intensity": 7, "raman_active": false, "kinetic_energy": "Zn 85%", "motion": "stretches Zn–O"}, {"frequency_cm-1": 105, "symmetry": "Ag", "relative_intensity": null, "raman_active": true, "kinetic_energy": "Ba 95%"}, {"frequency_cm-1": 129, "symmetry": "Bu (⊥ b)", "relative_intensity": 11, "raman_active": false, "kinetic_energy": "Ba 39%, O 39%"}, {"frequency_cm-1": 148, "symmetry": "Au (∥ b)", "relative_intensity": 0, "raman_active": false, "kinetic_energy": "Zn 59%, Ba 32%"}, {"frequency_cm-1": 162, "symmetry": "Bg", "relative_intensity": null, "raman_active": true, "kinetic_energy": "O 77%, Ba 23%", "motion": "turns BO₃ groups"}, {"frequency_cm-1": 182, "symmetry": "Ag", "relative_intensity": null, "raman_active": true, "kinetic_energy": "O 64%, Ba 33%"}, {"frequency_cm-1": 183, "symmetry": "Bu (⊥ b)", "relative_intensity": 23, "raman_active": false, "kinetic_energy": "O 60%, Ba 29%", "motion": "shifts BO₃ groups"}, {"frequency_cm-1": 209, "symmetry": "Bu (⊥ b)", "relative_intensity": 5, "raman_active": false, "kinetic_energy": "O 57%, Zn 38%"}, {"frequency_cm-1": 209, "symmetry": "Bg", "relative_intensity": null, "raman_active": true, "kinetic_energy": "O 76%", "motion": "shifts BO₃ groups"}, {"frequency_cm-1": 224, "symmetry": "Au (∥ b)", "relative_intensity": 28, "raman_active": false, "kinetic_energy": "O 70%, Zn 17%"}, {"frequency_cm-1": 225, "symmetry": "Ag", "relative_intensity": null, "raman_active": true, "kinetic_energy": "O 83%", "motion": "shifts BO₃ groups"}, {"frequency_cm-1": 230, "symmetry": "Bg", "relative_intensity": null, "raman_active": true, "kinetic_energy": "O 100%", "motion": "turns BO₃ groups"}, {"frequency_cm-1": 245, "symmetry": "Au (∥ b)", "relative_intensity": 4, "raman_active": false, "kinetic_energy": "O 96%", "motion": "turns BO₃ groups"}, {"frequency_cm-1": 255, "symmetry": "Bu (⊥ b)", "relative_intensity": 12, "raman_active": false, "kinetic_energy": "O 62%, Zn 33%", "motion": "stretches Zn–O"}, {"frequency_cm-1": 315, "symmetry": "Au (∥ b)", "relative_intensity": 5, "raman_active": false, "kinetic_energy": "O 93%", "motion": "turns BO₃ groups"}, {"frequency_cm-1": 318, "symmetry": "Ag", "relative_intensity": null, "raman_active": true, "kinetic_energy": "O 83%, B 17%", "motion": "shifts BO₃ groups"}, {"frequency_cm-1": 567, "symmetry": "Au (∥ b)", "relative_intensity": 2, "raman_active": false, "kinetic_energy": "O 91%", "motion": "bends BO₃ groups"}, {"frequency_cm-1": 567, "symmetry": "Ag", "relative_intensity": null, "raman_active": true, "kinetic_energy": "O 93%", "motion": "bends BO₃ groups"}, {"frequency_cm-1": 568, "symmetry": "Bg", "relative_intensity": null, "raman_active": true, "kinetic_energy": "O 93%", "motion": "bends BO₃ groups"}, {"frequency_cm-1": 576, "symmetry": "Bu (⊥ b)", "relative_intensity": 3, "raman_active": false, "kinetic_energy": "O 91%", "motion": "bends BO₃ groups"}, {"frequency_cm-1": 743, "symmetry": "Bu (⊥ b)", "relative_intensity": 10, "raman_active": false, "kinetic_energy": "B 82%, O 18%", "motion": "bends BO₃ groups"}, {"frequency_cm-1": 779, "symmetry": "Ag", "relative_intensity": null, "raman_active": true, "kinetic_energy": "B 80%, O 20%", "motion": "bends BO₃ groups"}, {"frequency_cm-1": 913, "symmetry": "Bu (⊥ b)", "relative_intensity": 0, "raman_active": false, "kinetic_energy": "O 100%", "motion": "stretches B–O symmetrically"}, {"frequency_cm-1": 924, "symmetry": "Ag", "relative_intensity": null, "raman_active": true, "kinetic_energy": "O 100%", "motion": "stretches B–O symmetrically"}, {"frequency_cm-1": 1151, "symmetry": "Bg", "relative_intensity": null, "raman_active": true, "kinetic_energy": "B 77%, O 23%", "motion": "stretches B–O antisymmetrically"}, {"frequency_cm-1": 1192, "symmetry": "Au (∥ b)", "relative_intensity": 100, "raman_active": false, "kinetic_energy": "B 77%, O 23%", "motion": "stretches B–O antisymmetrically"}, {"frequency_cm-1": 1204, "symmetry": "Ag", "relative_intensity": null, "raman_active": true, "kinetic_energy": "B 76%, O 24%", "motion": "stretches B–O antisymmetrically"}, {"frequency_cm-1": 1220, "symmetry": "Bu (⊥ b)", "relative_intensity": 97, "raman_active": false, "kinetic_energy": "B 76%, O 24%", "motion": "stretches B–O antisymmetrically"}]}, "ground_state": {"method": "r²SCAN", "program": "dft", "energy_above_hull_meV_per_atom": 19, "magnetic_order": "none"}, "notes_on_the_results": {"notes": ["The second strongest line, at 1220 cm⁻¹, is 97% as strong as the strongest, so a small error could make them change places.", "The Born charges, as means over directions and each element's atoms, are 2.77 for Ba, 2.46 for Zn, 2.02 for B and −2.00 for O. A line's dipole needn't follow from the mean Born charges, since their principal values run from 0.47 to 2.81 for B and from −2.73 to −1.35 for O.", "The remaining notes are on the crystal's structure and ground state.", "The crystal lies 19 meV per atom above another structure of this formula, in space group Pca2_1."]}, "run_times": {"this_property": ["r²SCAN DFPT Γ-point phonons, permittivity and Born charges with their ground state (11 atoms, 72 k-points, further k-points of its own for the field's response): 52 s on 16 vCPUs (Intel Xeon)."]}}